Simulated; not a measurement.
{"formula": "Pt8As", "space_group": "I4/mmm", "property": "Bader charges", "method": {"name": "r²SCAN, with Bader's analysis of the density", "program": "our DFT code", "known_error": "In our tests on over 100 crystals, our DFT code's and VASP's mean charges of an element differed by 0.01 e in the median, and by about 0.3 e at most, in perchlorates, where our DFT code's match a calculation with all the electrons."}, "notes": ["A Bader charge is not an oxidation state: in a salt it's usually smaller, and in an alloy it also counts how the atoms share the space.", "Our own script averages the atoms' charges, and gives any maximum of the density on a bond between two like atoms of a non-metal or metalloid to those atoms.", "Electrons between the atoms, as in an electride, count as an atom's unless the density has a maximum there.", "The values leave out spin–orbit coupling."], "values": {"mean_charges_e": {"Pt": -0.07, "As": 0.55}, "mean_basin_volumes_Å3": {"Pt": 15.7, "As": 13.2}}, "structure": {"cell": {"a": 8.39, "c": 3.936}, "sites": [["Pt", "8h", 0.3345, 0.3345, 0], ["Pt", "8i", 0.3317, 0, 0], ["As", "2a", 0, 0, 0]], "relaxed_in": "r²SCAN", "starting_structure": "a calculated one from the Alexandria database"}, "ground_state": {"method": "r²SCAN", "program": "our DFT code", "energy_above_hull_meV_per_atom": 99, "magnetic_order": "none"}, "run_times": {"this_property": ["Our DFT code, r²SCAN single point with Bader charges (9 atoms, 648 k-points): 46 s on 4 vCPUs (Intel Xeon)."]}}